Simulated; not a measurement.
{"formula": "RbAuI3", "space_group": "C2/m", "property": "the gap and the moments in a hybrid functional", "method": {"name": "a hybrid functional, starting from the crystal as relaxed in r²SCAN+rVV10", "program": "dft", "settings": {"hybrid": "r2SCANh"}, "run_in": "r²SCANh", "as_run": ["The DFT code calculated the crystal as relaxed in r²SCAN+rVV10, with no atom moved, in r²SCANh, which has 10% exact exchange at every range, with the rest of exchange and correlation from r²SCAN."], "in_general": "Bands and any moments are made self-consistent in the hybrid from the ground state's magnetic order, with atoms held and without spin–orbit coupling. The less a crystal screens, the more exact exchange it needs. In our tests against 125 nonmagnetic solids' measured gaps, HSE06 was mostly nearer where PBE0 gave under 5 eV, which averaged 0.5 too wide. PBE0 was nearer above. Beyond 6.5 eV both fell short. The DFT code gives the levels and the moments, and our own scripts find the band edges among them.", "caveats": ["Spin–orbit coupling, which is left out, may narrow this gap. In our tests on 207 iodides, pooled over methods from PBE and r²SCAN to hybrids and G₀W₀, it took 0.2 eV off the gap in the median, and up to 0.5."]}, "notes": ["The DFT code calculated the crystal as relaxed in r²SCAN+rVV10, with no atom moved, in r²SCANh, which has 10% exact exchange at every range, with the rest of exchange and correlation from r²SCAN."], "values": {"band_gap_by_r²SCANh_in_eV": 0.91}, "structure": {"cell": {"a": 13.411, "b": 7.923, "c": 8.559, "beta": 119.11}, "sites": [["Rb", "4i", 0.2265, 0, 0.7223], ["Au", "2a", 0, 0, 0], ["Au", "2d", 0, 0.5, 0.5], ["I", "4i", 0.2221, 0, 0.1485], ["I", "8j", 0.0355, 0.2625, 0.3094]], "relaxed_in": "r²SCAN+rVV10", "starting_structure": "a measured one from the Crystallography Open Database"}, "notes_on_the_results": {"notes": ["Band gap (r²SCANh): 0.91 eV, indirect, from a point near k = (0.67, 0, −0.44) to the zone-boundary point k = (0.5, 0.5, 0). The least direct gap is 0.99 eV, at a point near k = (0.01, 0.48, 0). Spin–orbit coupling, which is left out, may narrow this gap. In our tests on 207 iodides, pooled over methods from PBE and r²SCAN to hybrids and G₀W₀, it took 0.2 eV off the gap in the median, and up to 0.5. r²SCAN+rVV10's own gap is 0.58 eV, from a point near k = (0.67, 0, −0.44) to a point near k = (0, 0.5, 0), and its least direct gap is 0.65 eV. Here k is in the reciprocal axes of the conventional cell."]}, "run_times": {"this_calculation": ["r²SCANh single point (10 atoms, 48 k-points): 37 s on 32 vCPUs (Intel Xeon).", "r²SCANh single point with band energies (10 atoms, 48 k-points, bands at 9 k-points): 27 s on 32 vCPUs (AMD EPYC).", "Together these used 34 vCPU-minutes."]}}